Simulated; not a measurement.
{"formula": "VCoNiGa", "space_group": "I-4m2", "property": "optical response and colour of a metal", "method": {"name": "r²SCAN", "program": "dft", "known_error": "In our tests on 21 metals, its reflectance near 633 nm missed the measured one by 4 percentage points in the median, but by 19 to 28 in copper, TiN and AuAl₂, and in an earlier test by 38 in VN."}, "notes": ["The spectrum is that of independent particles, without local fields or spin–orbit coupling. The free electrons' damping isn't calculated, but taken as 0.1 eV. The transitions between bands are smeared by 0.1 eV, and their lifetimes, which would smooth peaks and dips, are left out.", "A reflectance is a flat surface's at normal incidence, and the colour is that of its mirror reflection in daylight. They and ε are means over polarisations. The film is free-standing and has that mean ε, and the sunlight is AM1.5G. The sphere is far smaller than the wavelength, and a value for a range is a mean over photon energy. The dip is the lowest clear local minimum from 390 to 750 nm, and its place is only rough.", "These are the figures of the magnetic order that is given, and can change much with that order. The plasma energy and colour can be far off if the moments are false.", "The lowest plasmon is taken as the first energy at which ε₁ rises through zero with an ε₂ under 2, or under 5 if that zero is sharp. The strongest peak of energy loss can lie far higher. Over 8 eV ε₁ often grazes zero, so the plasmon can be many eV wide, and another zero could have counted. Its energy hasn't been tested against measurement.", "The remaining notes are on the crystal's structure and ground state.", "r²SCAN puts the magnetic metals Cr, Fe and Co too low in energy beside many of their compounds, so one that has been made can seem unstable, most of all where that element is among its competing phases.", "r²SCAN can give a metal moments that are too large, or that the real one lacks, and can choose the wrong order."], "caution": "The crystal's structure or ground state is in some doubt; see the notes after the results.", "structure": {"cell": {"a": 4.088, "c": 5.73}, "sites": [["V", "2a", 0, 0, 0], ["Co", "2c", 0, 0.5, 0.25], ["Ni", "2d", 0, 0.5, 0.75], ["Ga", "2b", 0, 0, 0.5]], "relaxed_in": "r²SCAN", "starting_structure": "a calculated one from the Alexandria database"}, "values": {"unscreened_plasma_energy_of_free_electrons_eV": 2.75, "least_unscreened_plasma_energy_over_polarisations_eV": 2.53, "polarisation_of_plasmon_and_onset": "along c", "lowest_plasmon_eV": 16.35, "interband_onset_eV": null, "reflectance_percent": {"450 nm": 50, "550 nm": 56, "633 nm": 56, "650 nm": 55}, "permittivity_at_633_nm": {"ε1": 24, "ε2": 31}, "dip_in_reflectance": {"wavelength_nm": 460, "reflectance_percent": 50}, "interband_ε2": {"0.5 eV": 17, "0.75 eV": 16, "1 eV": 16, "1.25 eV": 15, "1.5 eV": 15, "2 eV": 33, "3 eV": 29, "5 eV": 8.0}, "colour_CIELAB": {"L*": 79, "a*": 0, "b*": 4, "C*": 4}, "sunlight_absorbed_by_an_opaque_piece_percent": 49, "daylight_through_a_10_nm_film_percent": 14, "absorption_of_a_small_sphere_in_water_um2_per_um3": {"400 to 700 nm": 7.9, "700 to 1350 nm": 2.9}, "mean_interband_ε2_from_800_to_2500_nm": 16}, "ground_state": {"method": "r²SCAN", "program": "dft", "energy_above_hull_meV_per_atom": 31, "magnetic_order": "ferromagnetic"}, "notes_on_the_results": {"notes": ["The free electrons' plasma energy is 2.75 eV (2.5 across c and 3.1 along c). The plasmon is given for light polarised along c, where the crystal conducts best. That polarisation's ε₁ first rises through zero at 0.59 eV, but with an ε₂ of 16 that is too damped to count as a plasmon. The lowest zero that is sharp, or has little loss, is the plasmon at 16.35 eV.", "Up to 8 eV, the mean ε₂ of the transitions between bands has local peaks of 34 at 2.1 eV and 28 at 3.0 eV. For light polarised along c, the ε₂ of the transitions between bands is already over 1 at 0.3 eV, the lowest energy that is looked at, so no onset is given. A clear window, in which it stays under 1 just above the plasmon, is looked for only where the plasmon lies under 5 eV.", "The absorption of a small sphere of it in water has no strong, clear peak between 0.5 and 5 eV, but rises to 64 μm² per μm³ by 5 eV. The sphere's plasmon needs ε₁ near −3.5 and a small ε₂.", "From 0.47 eV to 0.58 eV, ε₁ is negative for one polarisation and positive for another, and that is the widest of several such stretches. But to count as hyperbolic it has to be larger in size than ε₂ in both, and no such range is 0.05 eV wide. Within that stretch it comes nearest at 0.54 eV, where ε is 6.3 + 23i across c and −5.4 + 18i along c.", "The remaining notes are on the crystal's structure and ground state.", "The crystal's relaxation moved far from the starting structure.", "The crystal's structure is within 0.1 Å of space group F-43m."]}, "run_times": {"this_property": ["r²SCAN single point with independent-particle optics (4 atoms, 4,608 k-points, 2,304-point k-mesh for the optics, 65 bands, k·p interpolation between the k-points, spin-polarised): 2.8 min on 4 vCPUs (AMD EPYC)."]}}